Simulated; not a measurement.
{"series": "A radical breaks one of a surface atom's bonds (the etchant: F; the surface: Si₀.₅Ge₀.₅(100)-(2×1), with one F on each dimer atom; the site: 5; the atom's end groups: F; the atom's bonds to the solid: 3; the atom that the radical attacks: the reacting one; the kind of bond: one to the solid)", "what_changes": "the bond", "about": "These values are gathered from the members' own records, and the series may have further members that aren't given here. A pair of members is compared in the methods that have both. The methods disagree on it if two put it in opposite orders, each by more than any stated margin, and it's otherwise too close to tell if one is within that margin. Signs are counted likewise. A percentage is null where the mean size is within the margin. Agreement between methods doesn't show that they're right.", "quantities": [{"quantity": "the reaction energy, in eV", "methods_and_checks": [{"for": ["to *Ge (a back bond)"], "about": "Plane-wave PAW DFT on slabs in the DFT code, with no zero-point terms. A learned potential proposed the structures, r²SCAN+rVV10 converged them, and any other method is a single point on those. For five abstractions of H from silanes and germane by H or Br atoms in the gas, whose measured activation energies are 0.03 to 0.22 eV, r²SCAN+rVV10 and HSE06-D3(BJ) gave no barrier, and CCSD(T) on r²SCAN+rVV10's paths was 67% too low, so all missed our mark. The highest step of one atom's removal didn't predict the measured activation energies of eight whole etches of Si and SiO₂, and missed our mark. Three of those, all by halogens or their atoms, had a stage for which no path to a stable product was found, and the other five were off by 0.8 eV on average (about 80%). RPBE has no dispersion term, so can put a state that dispersion binds, as it does a large adsorbed molecule, far too high. The methods' agreement is therefore also counted without it."}, {"for": ["to *SiF (a dimer bond)"], "about": "Plane-wave PAW DFT on slabs in the DFT code, with no zero-point terms. A learned potential proposed the structures, r²SCAN+rVV10 converged them, and any other method is a single point on those. For five abstractions of H from silanes and germane by H or Br atoms in the gas, whose measured activation energies are 0.03 to 0.22 eV, r²SCAN+rVV10 and HSE06-D3(BJ) gave no barrier, and CCSD(T) on r²SCAN+rVV10's paths was 67% too low, so all missed our mark. The highest step of one atom's removal didn't predict the measured activation energies of eight whole etches of Si and SiO₂, and missed our mark. Three of those, all by halogens or their atoms, had a stage for which no path to a stable product was found, and the other five were off by 0.8 eV on average (about 80%). RPBE has no dispersion term, so can put a state that dispersion binds, as it does a large adsorbed molecule, far too high. The methods' agreement is therefore also counted without it. A value “on a cluster” is a hybrid's on the slab, corrected to the named method on a cluster that is cut from it, and so isn't independent of that hybrid's."}], "members": [{"member": "to *Ge (a back bond)", "note": "Its own record lists a doubt.", "r²SCAN+rVV10": -3.05, "HSE06-D3(BJ)": -2.71, "rev-vdW-DF2": -3.29, "RPBE": -2.78}, {"member": "to *SiF (a dimer bond)", "note": "Its own record lists a doubt. One of its states has partly filled levels, and so no true spin state. ", "r²SCAN+rVV10": -3.28, "HSE06-D3(BJ)": -3.05, "rev-vdW-DF2": -3.38, "RPBE": -2.85, "ωB97M-V on a cluster": -3.11}], "agreement": {"margin": 0.03, "all methods but RPBE and ωB97M-V on a cluster": {"on_each_member's_sign": {"agree": 2, "disagree": 0}, "on_each_pair's_order": {"agree": 1, "disagree": 0}}, "all methods": {"on_each_member's_sign": {"agree": 2, "disagree": 0}, "on_each_pair's_order": {"agree": 1, "disagree": 0}}, "HSE06-D3(BJ) against r²SCAN+rVV10": {"on_each_member's_sign": {"agree": 2, "disagree": 0}, "on_each_pair's_order": {"agree": 1, "disagree": 0}, "mean_difference": 0.285, "mean_absolute_difference_as_percent_of_the_mean_size": 9.0, "mean_absolute_difference_in_changes_between_members_as_percent_of_their_mean_size": 47.8}, "rev-vdW-DF2 against r²SCAN+rVV10": {"on_each_member's_sign": {"agree": 2, "disagree": 0}, "on_each_pair's_order": {"agree": 1, "disagree": 0}, "mean_difference": -0.17, "mean_absolute_difference_as_percent_of_the_mean_size": 5.4, "mean_absolute_difference_in_changes_between_members_as_percent_of_their_mean_size": 60.9}, "RPBE against r²SCAN+rVV10": {"on_each_member's_sign": {"agree": 2, "disagree": 0}, "on_each_pair's_order": {"agree": 1, "disagree": 0}, "mean_difference": 0.35, "mean_absolute_difference_as_percent_of_the_mean_size": 11.1, "mean_absolute_difference_in_changes_between_members_as_percent_of_their_mean_size": 69.6}}}]}